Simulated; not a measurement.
{"material": "amorphous As₃₆Ga₆Te₅₈", "family": "infrared chalcogenide glasses", "design": {"base": "Te", "second": "Ga", "second_percent": 6, "third": "As", "third_percent": 36, "fourth": null, "fourth_percent": 0}, "nominal_atomic_percent": {"As": 36.0, "Ga": 6.0, "Te": 58.0}, "method": "One cell of this glass, which learned potentials quenched from the melt and DFT then relaxed. One cell's values scatter about the glass's. The melts were cooled under a load, which was chosen to bring six trial glasses near their measured densities. So fast a quench leaves more disorder than a real glass has, and the composition may really crystallise or unmix. VASP then calculated the cells in r²SCAN+rVV10 at one k-point, without spin. A cell counts as relaxed if no force is over 0.15 eV/Å. A learned potential proposes how the ions follow a strain or a field, and directions in which it slides are pinned. That can leave one cell's modulus a fifth too high. The moduli are Voigt's averages, an upper bound. Neighbours are counted within 0.4 Å of the sum of their covalent radii but not across four-membered rings, and their means are over the atoms. The mean bond length averages each kind of bond's median. The formation energy is from the elements' crystals and molecules, whose runs had their own cutoff and k-meshes, with no correction. The electrons' responses are plain r²SCAN's. The spectrum is of independent electrons on a finer mesh, with the empty bands raised by HSE06's shift. Tauc's line is fitted where α is 100,000 to 400,000 per cm. The index is at 1550 nm, from that spectrum alone. The index leaves out the defects' absorption, below the Tauc gap or under 0.25 eV in r²SCAN. A nearly gapless cell's index can be a fifth from the others'.", "check_against_measurements": {"summary": "Against measurements on chalcogenide films and glasses, this method's mean error, and its root-mean-square error in a change, were: density 3% low and 4% (32 cases, and 1 with no value); Young's modulus 14% low and 20% (32 cases); index 7% high and 11% (18 cases); dielectric constant κ 4% high and 24% (8 cases, and 2 with no value); Tauc gap 22% low and 29% (27 cases). Over amorphous materials of all sorts, they were 1% high and 2% for 50 bond lengths, and 1% high and 13% for 53 coordination numbers. Between like materials the Tauc gap did no better than predicting no change. There were too few cases to judge dielectric constant κ. No formation energy or thermal conductivity was compared.", "properties": {"density": {"bar": "met", "least_change_taken_as_resolved": "10%"}, "Young's modulus": {"bar": "missed, with an error in a change of 20%, against a bar of 13% and 44% for predicting no change", "least_change_taken_as_resolved": "22%"}, "refractive index": {"bar": "missed, with an error in a change of 11%, against a bar of 3.5% and 22% for predicting no change", "least_change_taken_as_resolved": "13%"}, "mean bond length": {"bar": "missed, with an error in a change of 2.7% among films, against a bar of 2% and 22% for predicting no change", "least_change_taken_as_resolved": "4%"}, "mean coordination number": {"bar": "missed, with an error in a change of 13% (15% among films), against a bar of 10% and 69% for predicting no change", "least_change_taken_as_resolved": "17%"}}, "failed": {"Tauc gap, between like materials": "an error in a change of 29%, against a bar of 9% and 24% for predicting no change"}}, "atoms_in_the_cell": {"As": 36, "Ga": 6, "Te": 58}, "density_g_per_cm3": 5.428, "youngs_modulus_gpa": 22.472, "mean_coordination": 2.58, "mean_bond_length_angstrom": 2.648, "formation_energy_ev_per_atom": 0.053, "bulk_modulus_gpa": 18.059, "shear_modulus_gpa": 8.693, "failures": [], "structure_from_the_learned_potential": {"cubic_cell_side_angstrom": 14.695, "positions_angstrom": {"As": [[9.682, 13.836, 2.061], [4.941, 13.358, 9.2], [5.459, 10.186, 8.034], [0.385, 9.258, 9.391], [6.44, 4.389, 4.63], [7.298, 9.012, 13.586], [7.404, 2.888, 7.991], [10.524, 10.386, 12.542], [9.946, 6.199, 14.54], [0.826, 1.004, 8.259], [9.141, 3.322, 6.21], [10.199, 5.241, 7.429], [2.977, 9.651, 13.135], [3.579, 10.649, 10.947], [7.516, 13.43, 6.736], [11.541, 4.3, 14.419], [8.529, 0.497, 9.725], [8.67, 6.809, 6.312], [1.859, 7.678, 12.11], [1.31, 7.808, 4.468], [11.18, 0.028, 5.522], [2.051, 0.489, 14.535], [2.527, 8.112, 9.731], [11.784, 12.733, 2.817], [14.35, 8.706, 11.715], [12.505, 0.642, 10.471], [6.78, 11.119, 6.133], [2.84, 14.506, 2.155], [0.567, 2.378, 0.566], [10.803, 10.675, 3.803], [10.473, 13.932, 10.816], [10.297, 7.131, 4.472], [7.367, 13.058, 9.164], [8.424, 5.102, 1.596], [9.907, 9.681, 1.668], [0.452, 10.234, 1.513]], "Ga": [[0.69, 13.042, 4.947], [12.52, 14.125, 14.106], [8.423, 3.059, 12.913], [13.565, 5.303, 13.437], [2.617, 3.897, 12.693], [5.813, 13.113, 2.707]], "Te": [[10.033, 12.718, 6.826], [9.473, 1.052, 3.854], [5.552, 8.411, 11.718], [0.926, 11.165, 13.726], [10.825, 4.657, 3.675], [4.553, 11.732, 4.669], [1.694, 1.887, 3.406], [12.299, 11.671, 0.488], [10.009, 14.32, 13.337], [14.346, 0.831, 4.94], [6.118, 5.713, 0.345], [9.513, 9.119, 7.29], [0.555, 12.791, 2.354], [13.943, 11.221, 6.207], [13.145, 9.522, 4.176], [4.737, 12.018, 0.582], [5.532, 1.005, 2.404], [3.06, 13.676, 5.956], [8.61, 2.605, 0.772], [2.319, 5.347, 4.62], [13.442, 6.334, 10.956], [7.355, 8.991, 9.497], [13.97, 13.794, 11.993], [2.626, 8.923, 2.408], [7.09, 1.073, 11.781], [8.28, 8.098, 3.073], [1.335, 11.673, 9.783], [13.952, 6.998, 7.159], [14.157, 4.504, 5.998], [14.44, 3.254, 8.952], [5.176, 2.125, 5.018], [1.854, 5.699, 8.892], [4.989, 8.171, 6.393], [10.942, 11.395, 10.114], [0.411, 6.752, 0.296], [3.881, 4.68, 10.539], [13.36, 14.11, 8.305], [6.951, 5.179, 12.451], [11.337, 7.865, 9.384], [9.736, 7.963, 11.676], [2.716, 5.21, 0.276], [11.662, 7.784, 1.048], [0.108, 3.063, 12.583], [4.847, 6.133, 3.476], [4.076, 1.955, 13.781], [4.319, 1.232, 9.171], [11.1, 1.957, 7.293], [5.741, 9.446, 0.983], [8.169, 11.431, 13.155], [4.772, 12.856, 11.778], [8.136, 12.041, 3.135], [8.755, 4.541, 9.521], [13.519, 5.127, 3.246], [2.064, 0.439, 10.562], [12.939, 1.288, 1.146], [2.425, 9.198, 6.406], [5.52, 4.534, 7.104], [10.866, 3.538, 12.024]]}}, "structure_relaxed_by_dft": {"cubic_cell_side_angstrom": 14.763, "positions_angstrom": {"As": [[9.979, 13.921, 2.11], [5.06, 13.552, 9.156], [5.507, 10.53, 8.1], [0.28, 9.159, 9.346], [6.566, 4.468, 4.686], [7.276, 9.071, 13.632], [7.438, 3.183, 8.393], [10.629, 10.585, 12.582], [9.969, 6.156, 14.615], [0.898, 0.781, 8.01], [9.016, 3.274, 6.436], [10.202, 5.287, 7.334], [2.971, 9.576, 13.107], [3.444, 10.595, 10.886], [7.647, 13.643, 6.779], [11.541, 4.192, 14.564], [8.615, 0.63, 9.894], [8.67, 6.914, 6.265], [1.808, 7.563, 12.14], [1.354, 7.845, 4.532], [11.352, 0.079, 5.645], [1.973, 0.452, 14.749], [2.431, 8.013, 9.757], [11.975, 12.674, 2.991], [14.373, 8.64, 11.734], [12.855, 0.508, 10.714], [6.791, 11.379, 6.113], [2.727, 0.26, 2.385], [0.508, 2.397, 0.531], [10.8, 10.617, 3.783], [10.637, 14.093, 10.906], [10.209, 7.242, 4.364], [7.512, 13.245, 9.226], [8.402, 5.097, 1.628], [9.928, 9.729, 1.585], [0.424, 10.04, 1.69]], "Ga": [[0.752, 13.072, 4.923], [12.75, 13.993, 14.249], [8.391, 2.955, 13.059], [13.536, 5.183, 13.498], [2.614, 3.81, 12.768], [5.852, 13.332, 2.612]], "Te": [[10.109, 12.767, 6.713], [9.825, 1.145, 3.83], [5.657, 8.509, 11.614], [0.906, 10.94, 13.934], [10.732, 4.721, 3.786], [4.585, 11.939, 4.607], [1.451, 2.271, 3.515], [12.574, 11.611, 0.688], [10.217, 14.161, 13.477], [14.309, 0.725, 4.842], [6.078, 5.804, 0.34], [9.672, 9.128, 7.323], [1.351, 12.392, 2.49], [13.94, 11.357, 6.212], [13.169, 9.465, 4.308], [4.908, 12.357, 0.373], [5.275, 1.168, 2.353], [3.079, 13.815, 6.038], [8.466, 2.57, 0.877], [2.576, 5.51, 4.835], [13.458, 6.258, 11.049], [7.478, 9.34, 9.506], [14.232, 13.595, 12.163], [2.711, 8.699, 2.407], [7.156, 0.888, 11.978], [8.214, 8.183, 2.921], [1.258, 11.582, 9.651], [13.991, 6.904, 7.116], [14.257, 4.453, 5.853], [14.666, 3.171, 8.5], [5.147, 2.299, 5.073], [1.854, 5.653, 8.811], [4.825, 8.4, 6.76], [10.888, 11.58, 10.147], [0.374, 6.556, 0.338], [3.843, 4.746, 10.623], [13.473, 14.12, 8.417], [6.807, 5.023, 12.548], [11.366, 7.794, 9.345], [9.812, 8.191, 11.727], [2.701, 5.064, 0.338], [11.634, 7.746, 1.135], [0.093, 3.012, 12.615], [5.007, 6.311, 3.578], [3.968, 1.694, 13.581], [4.428, 1.346, 9.334], [11.085, 1.979, 7.435], [5.606, 9.731, 0.877], [8.237, 11.494, 13.285], [4.737, 12.747, 11.637], [8.192, 12.334, 3.156], [8.744, 5.138, 9.536], [13.364, 5.221, 2.989], [2.048, 0.477, 10.388], [12.998, 1.226, 1.098], [2.27, 9.471, 6.429], [5.51, 4.525, 7.144], [10.817, 3.417, 12.17]]}}, "run_times": ["melt and quench on a learned NEP in LAMMPS, and an anneal on PET-MAD-S 1.6, 6 runs (100 atoms): 1,053 to 1,246 s each on 4 vCPUs (AMD EPYC).", "r²SCAN+rVV10 relaxation in VASP, 6 runs (100 atoms): 1,654 to 3,604 s each on 16 vCPUs (AMD EPYC, Intel Xeon).", "r²SCAN response to a field in VASP, 2 runs (100 atoms): 4,539 to 6,767 s each on 16 vCPUs (AMD EPYC).", "r²SCAN+rVV10 force constants in VASP, 2 runs (100 atoms): 801 to 949 s each on 16 vCPUs (AMD EPYC, Intel Xeon).", "r²SCAN+rVV10 elastic constants in VASP, 6 runs (100 atoms): 1,098 to 1,732 s each on 16 vCPUs (AMD EPYC, Intel Xeon).", "HSE06 levels in VASP, 4 runs (100 atoms): 189 to 274 s each on 16 vCPUs (AMD EPYC, Intel Xeon).", "r²SCAN optical spectrum in VASP, 4 runs (100 atoms): 738 to 1,061 s each on 16 vCPUs (AMD EPYC).", "r²SCAN response to a field in VASP, with no result, 2 runs: 64 to 9,202 s each on 16 vCPUs (AMD EPYC, Intel Xeon)."]}